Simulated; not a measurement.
{"formula": "BaSr2PbBr8", "space_group": "Pmmm", "property": "effective masses", "method": {"name": "r²SCAN+rVV10 without spin–orbit coupling or phonons, as the bare bands' conductivity masses, averaged over each edge's carriers at 300 K", "program": "The DFT code and BoltzTraP2 26.3.1", "known_error": "Without spin–orbit coupling, masses in compounds of Tl, Pb, Bi, Po or At can be far off, and in our tests on two lead chalcogenides were about four times the measured ones or more."}, "notes": ["A carrier's mass is the harmonic mean over directions.", "The distance to the next band is the least at one k-point, among the states within 0.1 eV of the edge.", "Spin–orbit coupling on its heavy atoms can change the masses markedly.", "Coordinates of k are in the reciprocal axes of the conventional cell.", "The remaining notes are on the crystal's structure and ground state.", "Without spin–orbit coupling, the gap in r²SCAN+rVV10 of a halide of Tl or Pb is typically about 10% too narrow.", "With spin–orbit coupling a gap in r²SCAN+rVV10 is usually too narrow, so it needn't be nearer the real one than the gap without."], "values": {"electron_mass_mₑ": 1.3, "electron_masses_by_direction_mₑ": {"along a": 0.75, "along b": 1.1, "along c": 14}, "electron_density_of_states_mass_mₑ": 1.8, "effective_density_of_conduction_states_at_300_K_per_cm3": 6.3e+19, "conduction_bottom_at": "zone-boundary point k = (0, 0.5, 0)", "distance_to_the_next_conduction_band_eV": 0.19, "hole_mass_mₑ": 1.0, "hole_masses_by_direction_mₑ": {"along a": 0.95, "along c": 0.97, "along b": 1.3}, "hole_density_of_states_mass_mₑ": 3.3, "effective_density_of_valence_states_at_300_K_per_cm3": 1.5e+20, "valence_top_at": "zone-boundary point k = (0.5, 0, 0)", "distance_to_the_next_valence_band_eV": 0.0}, "structure": {"cell": {"a": 5.266, "b": 7.43, "c": 10.443}, "sites": [["Ba", "1a", 0, 0, 0], ["Sr", "2t", 0.5, 0.5, 0.2551], ["Pb", "1c", 0, 0, 0.5], ["Br", "2o", 0.5, 0.2605, 0], ["Br", "2p", 0.5, 0.2461, 0.5], ["Br", "4u", 0, 0.2549, 0.258]], "relaxed_in": "r²SCAN+rVV10", "starting_structure": "a calculated one from the Alexandria database"}, "ground_state": {"method": "r²SCAN+rVV10", "program": "dft", "energy_above_hull_meV_per_atom": 33, "magnetic_order": "none"}, "notes_on_the_results": {"notes": ["Two bands meet at the valence top, to within 5 meV.", "The remaining notes are on the crystal's structure and ground state.", "The crystal's relaxation began in space group P2/m with 12 atoms in the primitive cell, and ended within 0.03 Å of the higher symmetry of space group Pmmm."]}, "run_times": {"this_property": ["r²SCAN+rVV10 single point with band energies, 6 runs (12 atoms, 24 k-points): from 5 s (bands at 48 k-points) to 42 s (bands at 320 k-points) on 16 vCPUs, summing to 2.0 min.", "BoltzTraP2, band interpolation and Boltzmann transport (12 atoms, 11 bands, 814 irreducible k-points): 22 s on 4 vCPUs (Intel Xeon).", "Together these used 33 vCPU-minutes."]}}